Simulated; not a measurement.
{"formula": "C17H11N3", "space_group": "P-1", "property": "effective masses", "method": {"name": "r²SCAN+rVV10 without spin–orbit coupling or phonons, as the bare bands' conductivity masses, averaged over each edge's carriers at 300 K", "program": "The DFT code and BoltzTraP2 26.3.1"}, "notes": ["A carrier's mass is the harmonic mean over directions.", "The distance to the next band is the least at one k-point, among the states within 0.1 eV of the edge.", "A density-of-states mass gives the effective density of states at 300 K, and can lie under the conductivity mass where a band isn't parabolic.", "Coordinates of k are in the reciprocal axes of the conventional cell.", "The remaining notes are on the crystal's structure and ground state.", "In a crystal of molecules, the gap in r²SCAN+rVV10 was typically 35 to 45% narrower than by G₀W₀ in our tests."], "structure": {"cell": {"a": 6.953, "b": 8.527, "c": 11.659, "alpha": 78.81, "beta": 75.42, "gamma": 64.58}, "sites": [["C", "2i", 0.0139, 0.2758, 0.253], ["C", "2i", 0.0026, 0.3007, 0.4573], ["C", "2i", 0.1103, 0.292, 0.3394], ["C", "2i", 0.1381, 0.8799, 0.21], ["C", "2i", 0.1732, 0.1538, 0.0711], ["C", "2i", 0.1804, 0.7057, 0.2059], ["C", "2i", 0.1863, 0.9728, 0.1033], ["C", "2i", 0.2032, 0.7019, 0.5104], ["C", "2i", 0.1929, 0.727, 0.7149], ["C", "2i", 0.2557, 0.1676, 0.9415], ["C", "2i", 0.2665, 0.6321, 0.0982], ["C", "2i", 0.2702, 0.3077, 0.8628], ["C", "2i", 0.276, 0.8848, 0.9993], ["C", "2i", 0.2996, 0.7158, 0.597], ["C", "2i", 0.3166, 0.0073, 0.8982], ["C", "2i", 0.3464, 0.278, 0.7432], ["C", "2i", 0.408, 0.1123, 0.7096], ["H", "2i", 0.0794, 0.3111, 0.5243], ["H", "2i", 0.0689, 0.9393, 0.293], ["H", "2i", 0.1436, 0.6261, 0.2856], ["H", "2i", 0.2218, 0.4342, 0.8929], ["H", "2i", 0.2713, 0.2923, 0.3125], ["H", "2i", 0.2882, 0.6924, 0.4188], ["H", "2i", 0.2683, 0.7364, 0.7827], ["H", "2i", 0.2963, 0.4971, 0.0948], ["H", "2i", 0.3584, 0.3827, 0.6762], ["H", "2i", 0.4604, 0.7169, 0.5729], ["H", "2i", 0.4728, 0.0874, 0.6167], ["N", "2i", 0.1145, 0.28, 0.1333], ["N", "2i", 0.3157, 0.7196, 0.9942], ["N", "2i", 0.3947, 0.9756, 0.7851]], "relaxed_in": "r²SCAN+rVV10", "starting_structure": "a measured one from the Crystallography Open Database"}, "values": {"electron_mass_mₑ": 5.3, "electron_masses_by_direction_mₑ": {"at 15° from the normal to the bc plane": 4.5, "at 7° from [011]": 5.0, "at 18° from [01−1]": 7.2}, "electron_density_of_states_mass_mₑ": 3.8, "effective_density_of_conduction_states_at_300_K_per_cm3": 1.9e+20, "conduction_bottom_at": "zone-boundary point k = (0, 0.5, 0.5)", "distance_to_the_next_conduction_band_eV": 0.19, "hole_mass_mₑ": 6.7, "hole_masses_by_direction_mₑ": {"at 9° from b": 3.2, "at 20° from the normal to the ab plane": 9.8, "at 25° from a": 31}, "hole_density_of_states_mass_mₑ": 6.3, "effective_density_of_valence_states_at_300_K_per_cm3": 4e+20, "valence_top_at": "zone-boundary point k = (0.5, 0.5, 0.5)", "distance_to_the_next_valence_band_eV": 0.01}, "ground_state": {"method": "r²SCAN+rVV10", "program": "dft", "energy_above_hull_meV_per_atom": 233, "magnetic_order": "none"}, "notes_on_the_results": {"notes": ["The remaining notes are on the crystal's structure and ground state.", "Its volume ends 7% smaller than in the measured structure from which it began. The calculation leaves out thermal and zero-point expansion."], "on_the_method": {"known_error": "We have no test on crystals of molecules or on bands as narrow as its electrons' and holes', whose masses depend strongly on the functional, and whose real carriers often hop as small polarons."}}, "run_times": {"this_property": ["r²SCAN+rVV10 single point with band energies, 5 runs (62 atoms, 18 k-points): from 6 s (bands at 7 k-points) to 1.8 min (bands at 301 k-points) on 16 vCPUs, summing to 4.5 min.", "BoltzTraP2, band interpolation and Boltzmann transport (62 atoms, 5 bands, 320 irreducible k-points): 4 s on 4 vCPUs (AMD EPYC).", "Together these used 72 vCPU-minutes."]}}